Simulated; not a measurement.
{"formula": "Tl6CdCl8", "space_group": "Fm-3m", "property": "refractive index and optical absorption", "method": {"name": "r²SCAN+rVV10 by independent particles, moved to HSE06's gap, without excitons, local fields, phonons or spin–orbit coupling", "program": "dft", "known_error": "In our tests on 54 crystals with direct gaps over 1.2 eV, it missed the refractive index measured below the gap by 3% on average, while Abbe numbers were about a quarter too high, and absorption near the edge was often only half the measured."}, "notes": ["The onsets share the error of HSE06's gap. In our tests on ten halides of Tl or Pb, HSE06 without spin–orbit coupling missed the measured gap by 0.3 eV on average, either way.", "In our tests on five halides of Tl or Pb, HSE06's gap with the coupling was 0.4 to 1.0 eV narrower than the measured one.", "The remaining notes are on the crystal's structure and ground state.", "Without spin–orbit coupling, the gap in r²SCAN+rVV10 of a halide of Tl or Pb is typically about 10% too narrow.", "With spin–orbit coupling a gap in r²SCAN+rVV10 is usually too narrow, so it needn't be nearer the real one than the gap without."], "caution": "Some of these results are doubtful; see the notes after them.", "values": {"refractive_index_at_long_wavelengths": 1.97, "electronic_permittivity": 3.89, "refractive_index_at_589_nm": 2.04, "abbe_number": 18, "onset_of_direct_absorption_at_1_per_μm_eV": 3.36, "onset_above_band_gap_eV": 0.11, "onset_of_direct_absorption_at_10_per_μm_eV": 4.25, "direct_absorption_at_589_nm_per_μm": 0, "efficiency_of_an_ideal_solar_cell_0.5_μm_thick_by_direct_absorption_percent": 1.9}, "structure": {"cell": {"a": 12.605}, "sites": [["Tl", "24d", 0, 0.25, 0.25], ["Cd", "4a", 0, 0, 0], ["Cl", "8c", 0.25, 0.25, 0.25], ["Cl", "24e", 0.2111, 0, 0]], "relaxed_in": "r²SCAN+rVV10", "starting_structure": "a calculated one, made by putting other elements into a structure from the Materials Project or the Crystallography Open Database and relaxing it with the learned potential PET-OMat"}, "ground_state": {"method": "r²SCAN+rVV10", "program": "dft", "energy_above_hull_meV_per_atom": 52, "magnetic_order": "none"}, "notes_on_the_results": {"notes": ["Every transition is moved up by 0.50 eV, which makes the least direct gap 3.25 eV, as in HSE06. That is also its band gap.", "The transition across r²SCAN+rVV10's least direct gap, at Γ, is allowed: its Kane energy 2|p|²/m is 2.29 eV, as a mean over polarisations. That is summed over the 3 transitions within about 0.03 eV of the lowest.", "Up to 10 eV, the mean ε₂, smoothed by 0.1 eV, has a peak of 7.0 at 6.4 eV.", "Spin–orbit coupling, which is left out, narrows the least direct gap by 0.21 eV, and may move the onsets by as much.", "The remaining notes are on the crystal's structure and ground state.", "Another structure of this formula, one from Alexandria in space group R-3, lies 25 meV per atom below the crystal."]}, "run_times": {"this_property": ["HSE06 single point with band energies (15 atoms, 3×3×3 k-mesh, bands at 1 k-point): 14 s on 16 vCPUs (Intel Xeon).", "r²SCAN+rVV10 single point with independent-particle optics (15 atoms, 4×4×4 k-mesh, 163 bands, k·p interpolation between the k-points): 27 s on 4 vCPUs (AMD EPYC).", "r²SCAN+rVV10 single point with independent-particle optics (15 atoms, 4×4×4 k-mesh, 1 k-point for the optics, 36 empty bands): 18 s on 4 vCPUs (AMD EPYC).", "Together these used 6.7 vCPU-minutes."]}}